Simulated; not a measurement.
{"formula": "Cs2Hg2NiBr8", "space_group": "C2/m", "property": "effective masses", "method": {"name": "r²SCAN+U+rVV10 without spin–orbit coupling or phonons, as the bare bands' conductivity masses, averaged over each edge's carriers at 300 K", "program": "The DFT code and BoltzTraP2 26.3.1"}, "notes": ["A carrier's mass is the harmonic mean over directions.", "The distance to the next band is the least at one k-point, among the states within 0.1 eV of the edge.", "The masses are averaged over magnetic domains.", "Spin–orbit coupling on its heavy atoms can change the masses markedly.", "The moments are held in their order, which a real crystal may have lost at 300 K. Another order, even of nearly the same energy, can halve or double a heavy mass.", "Values are capped at 50 mₑ. A heavier mass is only rough, and the interpolation's noise can make it far too light.", "These masses can depend strongly on the U, and with the same U two codes differed by a quarter in one of our tests. Real carriers in such a crystal may hop as small polarons, which are left out.", "The remaining notes are on the crystal's structure and ground state.", "In our tests on five chlorides and bromides, the gap in r²SCAN with a U was up to 1.5 eV too narrow.", "r²SCAN+U+rVV10 can choose the wrong magnetic order, or give one to a crystal that really has none."], "caution": "Some of these results are doubtful; see the notes after them.", "values": {"electron_mass_mₑ": 46, "electron_masses_by_direction_mₑ": {"along c": 16, "normal to the bc plane": "over 50", "along b": "over 50"}, "electron_density_of_states_mass_mₑ": 12, "effective_density_of_conduction_states_at_300_K_per_cm3": 1.1e+21, "distance_to_the_next_conduction_band_of_its_spin_eV": 0.24, "hole_mass_mₑ": 5.7, "hole_masses_by_direction_mₑ": {"along b": 2.1, "at 12° from the normal to the bc plane": 26, "at 12° from c": "over 50"}, "hole_density_of_states_mass_mₑ": 7.4, "effective_density_of_valence_states_at_300_K_per_cm3": 5e+20, "distance_to_the_next_valence_band_of_its_spin_eV": 0.3}, "structure": {"cell": {"a": 12.358, "b": 7.45, "c": 9.814, "beta": 107.48}, "sites": [["Cs", "4i", 0.4063, 0, 0.185], ["Hg", "4i", 0.135, 0, 0.3741], ["Ni", "2a", 0, 0, 0], ["Br", "4i", 0.0764, 0, 0.7249], ["Br", "4i", 0.3367, 0, 0.5181], ["Br", "8j", 0.1381, 0.2344, 0.1266]], "relaxed_in": "r²SCAN+U+rVV10 (U = 2.4 eV on Ni)", "starting_structure": "a calculated one, made by putting other elements into a structure from the Materials Project or the Crystallography Open Database and relaxing it with the learned potential PET-OMat"}, "ground_state": {"method": "r²SCAN+U+rVV10", "program": "dft", "energy_above_hull_meV_per_atom": 49, "magnetic_order": "antiferromagnetic"}, "notes_on_the_results": {"notes": ["Electrons: 16.5 mₑ along c, 340 normal to the bc plane and 820 along b, with a harmonic mean of 46.3. Their density-of-states mass, with all bands and valleys, is 12.3 mₑ. At the edge's own wavevector, the next band of its spin lies 0.24 eV higher. Among the states within 0.1 eV of the edge, that vertical distance is no smaller.", "Holes: 2.09 mₑ along b, 26.3 at 12° from the normal to the bc plane and 110 at 12° from c, with a harmonic mean of 5.70. Their density-of-states mass, with all bands and valleys, is 7.36 mₑ. At the edge's own wavevector, the next band of its spin lies 0.31 eV lower. Among the states within 0.1 eV of the edge, that vertical distance falls to about 0.30 eV.", "The magnetic cell is twice as large as the crystal's primitive cell. That folds the bands, so the next band can be the same one, brought from another wavevector."], "on_the_method": {"known_error": "We have no test on magnets or on bands as narrow as its electrons' and holes', whose masses depend strongly on the functional and the U, and whose real carriers often hop as small polarons."}}, "run_times": {"this_property": ["r²SCAN+U+rVV10 single point with band energies, 6 runs (26 atoms, 60 k-points, spin-polarised): from 52 s (bands at 1 k-point) to 6.3 min (bands at 281 k-points) on 16 vCPUs (Intel Xeon), summing to 21 min.", "BoltzTraP2, band interpolation and Boltzmann transport (26 atoms, 12 bands, 459 irreducible k-points): 5 s on 4 vCPUs (Intel Xeon).", "Together these used 5.7 vCPU-hours."]}}